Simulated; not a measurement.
{"formula": "MoSe2", "space_group": "P6_3/mmc", "property": "relaxed structure and ground state", "method": {"name": "vdW-DF3-opt2", "program": "VASP 6.6.1", "in_general": "The crystal is relaxed with density functional theory in VASP, a plane-wave PAW code, using vdW-DF3-opt2, a nonlocal van der Waals functional, with spin. DFT starts from a learned potential's guess (PET-MAD or PET-OMat) where that lies near the starting structure, and from the starting structure too where the guess goes far. A few collinear magnetic orders are tried wherever a moment survives, and the relaxation keeps the starting symmetry unless such an order lowers it. All this is at 0 K, for perfectly ordered crystals, without zero-point energy, spin–orbit coupling or a Hubbard U. VASP gives the energies, forces and stresses, and our own optimiser moves the atoms and the cell, with the stress corrected for the finite cutoff."}, "structure": {"cell": {"a": 3.297, "c": 12.966}, "sites": [["Mo", "2c", "1/3", "2/3", 0.25], ["Se", "4f", "1/3", "2/3", 0.6207]], "relaxed_in": "vdW-DF3-opt2", "starting_structure": "a calculated one from the Materials Project", "before_relaxation": {"space_group": "P6_3/mmc", "cell": {"a": 3.322, "c": 13.543}, "sites": [["Mo", "2c", "1/3", "2/3", 0.25], ["Se", "4f", "1/3", "2/3", 0.6278]]}}, "values": {"volume_Å3_per_atom": 20.34, "density_g_per_cm3": 6.91, "formation_energy_eV_per_atom": -0.685, "band_gap_eV": 0.78, "least_direct_gap_eV": 1.43, "magnetic_order": "none"}, "measured": ["Measured at an unlisted temperature: a = 3.288 Å and c = 12.900 Å (James and Lavik, Acta Crystallographica 16, 1183, 1963; COD 2310945). The relaxed volume is 1.1% larger. Only the cell is compared, since that entry's coordinates are uncertain."], "notes_on_the_results": {"notes": ["Relaxed MoSe₂: space group P6_3/mmc, 6 atoms in the primitive cell, 20.34 Å³ per atom, 6.91 g/cm³", "Neighbours: Mo has 6 Se at 2.54 Å and 6 Mo at 3.30 Å [MoSe₆ trigonal prism]. Se has 3 Mo at 2.54 Å.", "The strongest bonds, judged by their lengths, form layers, and the shortest contact between those is Se–Se at 3.66 Å.", "Formation energy: −0.685 eV per atom, from bcc Mo (space group Im-3m) and trigonal Se (space group P3_121).", "Magnetism: no moments survive from a start with parallel spins.", "Band gap (vdW-DF3-opt2): 0.78 eV, indirect, from Γ to a point near k = (0.18, 0.18, 0). The least direct gap is 1.43 eV, at K. Here k is in the reciprocal axes of the conventional cell."]}, "run_times": {"this_calculation": ["VASP, vdW-DF3-opt2 single point, 2 runs (6 atoms): 40 s (72 k-points, spin-polarised, light settings) and 49 s (400 k-points) on 16 vCPUs.", "The learned potential PET-OMat, finite-difference Hessian to precondition DFT's relaxation, 3 runs (6 atoms): 8 to 11 s each on 4 vCPUs (AMD EPYC), summing to 28 s.", "VASP, vdW-DF3-opt2 relaxation, 3 runs (6 atoms): from 60 s (243 k-points, 3 steps) to 2.7 min (72 k-points, 7 steps) on 16 vCPUs, summing to 4.8 min.", "VASP, vdW-DF3-opt2 single point with band energies (6 atoms, 243 k-points, bands at 137 k-points): 71 s on 16 vCPUs (AMD EPYC).", "Together these used 2.0 vCPU-hours."]}}